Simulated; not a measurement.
{"formula": "Fe10O11F9", "space_group": "Pm", "property": "relaxed structure and formation energy", "method": {"name": "r²SCAN+U (U = 2.5 eV on Fe)", "program": "dft", "known_error": "On oxides and halides with a U in our tests, it missed measured formation enthalpies by 0.03 eV per atom and volumes by 1% on average. Its competing phases and elements may have used any of our builds. Put on one zero, their energies agreed within 0.13 meV per atom in nine of ten, but about one magnetic run in fifty ended in another state."}, "notes": ["A learned potential took the relaxation's first steps, and DFT finished it. No distortion of lower symmetry was looked for, except any that an order of spins or orbitals brings, so the crystal may be unstable against one.", "The hull is built from a list of measured and predicted phases of these elements, in the same method. Most of those were relaxed by a learned potential and then loosely by DFT, which in a few left the potential's cell as it was.", "The energies of the metals with a U, and of O₂, F₂ and Cl₂, each have a shift that is fitted to measured formation enthalpies.", "In our tests on fluorides of Cr and Co, the method favoured the metal's higher valence by about 0.2 eV per metal atom, which bears on the energy above the hull.", "A label such as Fe1 counts that element's sites, in the structure's order.", "The formation energy is relative to Fe's fitted energy, O₂'s fitted energy and F₂'s fitted energy.", "In our tests on oxides, the gap in r²SCAN with a U missed measured ones by 0.5 eV on average, and was about as often too wide as too narrow.", "r²SCAN+U can choose the wrong magnetic order, or give one to a crystal that really has none."], "caution": "Some of these results are doubtful; see the notes after them.", "values": {"formation_energy_eV_per_atom": -2.015, "energy_above_hull_meV_per_atom": 34, "band_gap_eV": 0.91, "gap_is_direct": false, "least_direct_gap_eV": 1.07, "density_g_per_cm3": 4.58, "volume_Å3_per_atom": 10.94, "magnetic_order": "ferrimagnetic", "kind_of_order_is_decided_in_this_method": false, "net_moment_μB_per_formula_unit": 1.0, "dimensions_of_bonding": 3, "is_polar": true, "nearest_neighbours_Å": {"Fe–O": 1.86, "Fe–F": 2.0}, "neighbours": {"Fe1, Fe3 and Fe6": "3 O at 1.86 to 1.93 Å and 3 F at 2.06 to 2.20 Å [FeO₃F₃ octahedron, uneven bonds, angles 79 to 108°]", "Fe2": "4 O (2 at 1.87 and 2 at 1.88 Å) and 2 F at 2.06 and 2.09 Å [FeO₄F₂ octahedron, angles 84 to 97°]", "Fe4": "4 O at 1.89 to 1.99 Å and 2 F at 2.14 and 2.22 Å [FeO₄F₂ octahedron, uneven bonds, angles 77 to 105°]", "Fe5": "3 O (1 at 1.89, 1 at 1.98 and 1 at 1.99 Å) and 3 F (1 at 2.00, 1 at 2.01 and 1 at 2.05 Å) [FeO₃F₃ octahedron, angles 79 to 100°]", "O1, O2, O3 and O5": "3 Fe at 1.86 to 1.94 Å", "O4 and O6": "3 Fe at 1.87 to 1.99 Å", "F1 and F4": "3 Fe at 2.06 to 2.14 Å", "F2 and F3": "3 Fe at 2.01 to 2.09 Å", "F5 and F6": "3 Fe at 2.00 to 2.22 Å"}, "shortest_distances_of_other_pairs_Å": {"Fe–Fe": 2.9}, "lowest_mixture_of_other_formulas": [{"formula": "Fe2O3", "space_group": "R-3c", "share_of_atoms": 0.583, "formation_energy_eV_per_atom": -1.703, "structure_is_from": "the Materials Project"}, {"formula": "FeF3", "space_group": "R-3c", "share_of_atoms": 0.4, "formation_energy_eV_per_atom": -2.638, "structure_is_from": "the Materials Project"}, {"formula": "O2", "share_of_atoms": 0.017}], "energy_above_that_mixture_meV_per_atom": 34}, "structure": {"cell": {"a": 4.651, "b": 15.074, "c": 4.684, "beta": 92.37}, "sites": [["Fe", "1a", 0, 0, 0], ["Fe", "1b", 0.4528, 0.5, 0.4897], ["Fe", "2c", 0.4142, 0.1022, 0.5062], ["Fe", "2c", 0.4113, 0.3081, 0.5136], ["Fe", "2c", 0.9514, 0.3964, 0.9842], ["Fe", "2c", 1.0004, 0.1995, 0.0018], ["O", "1a", 0.2644, 0, 0.3104], ["O", "2c", 0.1441, 0.302, 0.8062], ["O", "2c", 0.1566, 0.1004, 0.8069], ["O", "2c", 0.2495, 0.4083, 0.2996], ["O", "2c", 0.2632, 0.204, 0.3128], ["O", "2c", 0.6421, 0.4072, 0.6842], ["F", "1a", 0.6586, 0, 0.7065], ["F", "1b", 0.1429, 0.5, 0.7999], ["F", "1b", 0.7532, 0.5, 0.1791], ["F", "2c", 0.655, 0.202, 0.7091], ["F", "2c", 0.7516, 0.3006, 0.1968], ["F", "2c", 0.7611, 0.1009, 0.2018]], "relaxed_in": "r²SCAN+U (U = 2.5 eV on Fe)", "before_relaxation": {"source": "a calculated one from the Materials Project", "space_group": "Pm", "cell": {"a": 4.736, "b": 15.374, "c": 4.751, "beta": 92.35}, "sites": [["Fe", "1a", 0, 0, 0], ["Fe", "1b", 0.4575, 0.5, 0.5012], ["Fe", "2c", 0.4175, 0.1029, 0.5083], ["Fe", "2c", 0.4203, 0.3087, 0.5222], ["Fe", "2c", 0.9563, 0.397, 0.996], ["Fe", "2c", 0.9983, 0.2006, 0.009], ["O", "1a", 0.2644, 0, 0.3223], ["O", "2c", 0.1454, 0.3031, 0.8212], ["O", "2c", 0.157, 0.1014, 0.8197], ["O", "2c", 0.2568, 0.4081, 0.3083], ["O", "2c", 0.2651, 0.2054, 0.3269], ["O", "2c", 0.6459, 0.4067, 0.6983], ["F", "1a", 0.6576, 0, 0.7124], ["F", "1b", 0.1421, 0.5, 0.8097], ["F", "1b", 0.7649, 0.5, 0.1905], ["F", "2c", 0.6558, 0.2034, 0.7162], ["F", "2c", 0.7573, 0.3014, 0.207], ["F", "2c", 0.7633, 0.1023, 0.2096]]}}, "notes_on_the_results": {"notes": ["Through their 3 O and 3 F, Fe1, Fe3, Fe5 and Fe6 each share edges with 2 Fe, and corners with 8 Fe (Fe–O/F–Fe 124 to 138°). Through their 4 O and 2 F, Fe2 and Fe4 each share edges with 2 Fe, and corners with 8 Fe (Fe–O/F–Fe 124 to 138°).", "No other structure of this formula was found to lie lower.", "The magnetic order is undecided, since the lowest states are too close to rank with confidence.", "The gap depends on the order: in r²SCAN+U and on the same k-points, another state, with opposed spins and no net moment, has a gap that is 0.18 eV wider.", "Occupations of the d shells' natural orbitals, out of 1 for each spin, with U = 2.5 eV on Fe: Fe1, majority 1.00, 0.99 × 3, 0.98 and minority 0.24, 0.23, 0.12 × 2, 0.08; Fe2, majority 0.99 × 4, 0.73 and minority 0.40, 0.19 × 2, 0.17, 0.13; Fe3, majority 0.99 × 5 and minority 0.24, 0.23, 0.13, 0.12, 0.08; Fe4, majority 1.00, 0.99 × 3, 0.98 and minority 0.27, 0.22, 0.13, 0.11, 0.07. Other sites are left out.", "The electrons with a U may settle in several states, and this is the lowest that a search found in this cell.", "The band gap runs from the top of the valence bands at a point near k = (0.27, 0.04, 0.27) in the majority spin to the bottom of the conduction bands at a point near k = (0.17, 0.5, 0.17) in the other. At their nearest, the two edges' k-points lie 0.28 Å⁻¹ apart. The least direct gap within one spin lies at the zone-boundary point k = (0, 0.5, 0.5). Here k is in the reciprocal axes of the conventional cell."]}, "run_times": {"relaxation_and_ground_state": ["The learned potential PET-OMat, first guess at the structure, which DFT may not use (30 atoms): 14 s on 4 vCPUs (AMD EPYC).", "r²SCAN+U single point, 94 runs (spin-polarised): from 9 s (30 atoms, 32 k-points, light settings) to 2.1 min (60 atoms, 60 k-points) on 16 vCPUs, summing to 38 min.", "r²SCAN+U single point, 3 runs (30 atoms, light settings): from 29 s (16 k-points, spin-polarised) to 40 s (32 k-points) on 4 vCPUs (Intel Xeon), summing to 1.8 min.", "r²SCAN+U search for the lowest filling of the orbitals, 2 runs (30 atoms, spin-polarised, light settings): 95 s (12 k-points) and 8.4 min (9 k-points) on 4 vCPUs (Intel Xeon).", "r²SCAN+U relaxation, 4 runs (spin-polarised): from 42 s (30 atoms, 30 k-points, 6 steps) to 6.1 min (60 atoms, 25 k-points, 7 steps) on 16 vCPUs (Intel Xeon), summing to 9.4 min.", "r²SCAN+U single point with band energies, 3 runs (30 atoms, 120 k-points, spin-polarised): from 74 s (bands at 34 k-points) to 2.8 min (bands at 152 k-points) on 16 vCPUs (Intel Xeon), summing to 5.7 min.", "Together these used 15 vCPU-hours."]}}